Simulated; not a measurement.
{"formula": "PtSeS", "space_group": "P2_1/m", "property": "infrared spectrum", "method": {"name": "r²SCAN+rVV10, from the harmonic vibrations at Γ and the Born charges, with the response to a field in r²SCAN", "program": "dft", "known_error": "In our tests of r²SCAN on 200 measured infrared and Raman lines of 41 crystals, half of the frequencies were within 1.6% and nine in ten within 7%, soft ones worst, but no intensity was compared with a measurement."}, "notes": ["By symmetry, the optical modes are 6Ag + 3Bg, seen in Raman spectra alone; and 2Au + 4Bu, seen in infrared spectra alone.", "Only a few kinds of bond are examined in naming a mode's motion, so it may also stretch others.", "The lines are at their harmonic, transverse frequencies. Stability away from Γ wasn't calculated. Intensities are areas, averaged over directions and for a mole of the formula as it's written. A relative one has the largest as 100, and is null where symmetry forbids the line. Brackets give the direction of the field that is absorbed. Only the main shares of the kinetic energy are given.", "The values leave out spin–orbit coupling."], "caution": "The crystal's structure or ground state is in some doubt; see the notes after the results.", "values": {"infrared_active_lines": 6, "strongest_line_cm-1": 281, "its_intensity_km_per_mol": 184, "total_intensity_km_per_mol": 377, "highest_polar_longitudinal_frequency_cm-1": 330, "lines": [{"frequency_cm-1": 102, "symmetry": "Ag", "relative_intensity": null, "raman_active": true, "kinetic_energy": "Pt 74%, Se 20%"}, {"frequency_cm-1": 121, "symmetry": "Bg", "relative_intensity": null, "raman_active": true, "kinetic_energy": "Pt 74%, Se 22%"}, {"frequency_cm-1": 180, "symmetry": "Ag", "relative_intensity": null, "raman_active": true, "kinetic_energy": "Pt 69%, Se 30%"}, {"frequency_cm-1": 195, "symmetry": "Bu (⊥ b)", "relative_intensity": 4, "raman_active": false, "kinetic_energy": "Se 71%, Pt 15%", "motion": "stretches Pt–Se"}, {"frequency_cm-1": 200, "symmetry": "Au (∥ b)", "relative_intensity": 5, "raman_active": false, "kinetic_energy": "Se 73%, Pt 17%", "motion": "stretches Pt–Se"}, {"frequency_cm-1": 202, "symmetry": "Ag", "relative_intensity": null, "raman_active": true, "kinetic_energy": "Se 70%, Pt 27%", "motion": "stretches Pt–Se"}, {"frequency_cm-1": 209, "symmetry": "Bg", "relative_intensity": null, "raman_active": true, "kinetic_energy": "Se 76%, Pt 17%", "motion": "stretches Pt–Se"}, {"frequency_cm-1": 217, "symmetry": "Ag", "relative_intensity": null, "raman_active": true, "kinetic_energy": "Se 78%, Pt 19%", "motion": "stretches Pt–Se"}, {"frequency_cm-1": 222, "symmetry": "Bu (⊥ b)", "relative_intensity": 25, "raman_active": false, "kinetic_energy": "Se 72%, Pt 27%", "motion": "stretches Pt–Se"}, {"frequency_cm-1": 281, "symmetry": "Au (∥ b)", "relative_intensity": 100, "raman_active": false, "kinetic_energy": "S 79%, Pt 19%", "motion": "stretches Pt–S"}, {"frequency_cm-1": 299, "symmetry": "Bu (⊥ b)", "relative_intensity": 6, "raman_active": false, "kinetic_energy": "S 76%, Pt 21%", "motion": "stretches Pt–S"}, {"frequency_cm-1": 305, "symmetry": "Bg", "relative_intensity": null, "raman_active": true, "kinetic_energy": "S 89%", "motion": "stretches Pt–S"}, {"frequency_cm-1": 311, "symmetry": "Ag", "relative_intensity": null, "raman_active": true, "kinetic_energy": "S 90%", "motion": "stretches Pt–S"}, {"frequency_cm-1": 322, "symmetry": "Bu (⊥ b)", "relative_intensity": 66, "raman_active": false, "kinetic_energy": "S 89%", "motion": "stretches Pt–S"}, {"frequency_cm-1": 323, "symmetry": "Ag", "relative_intensity": null, "raman_active": true, "kinetic_energy": "S 96%", "motion": "stretches Pt–S"}]}, "structure": {"cell": {"a": 5.269, "b": 3.635, "c": 6.298, "beta": 90.3}, "sites": [["Pt", "2e", 0.0029, 0.25, 0.243], ["Se", "2e", 0.2472, 0.25, 0.5858], ["S", "2e", 0.7664, 0.25, 0.9174]], "relaxed_in": "r²SCAN+rVV10", "starting_structure": "a calculated one from the Alexandria database"}, "ground_state": {"method": "r²SCAN+rVV10", "program": "dft", "energy_above_hull_meV_per_atom": 8, "magnetic_order": "none"}, "notes_on_the_results": {"notes": ["The Born charges, as means over directions and each element's atoms, are 2.06 for Pt, −0.66 for Se and −1.40 for S. A line's dipole needn't follow from the mean Born charges, since their principal values run from −0.15 to 3.20 for Pt, from −1.23 to 0.40 for Se and from −2.03 to −0.25 for S.", "The remaining notes are on the crystal's structure and ground state.", "In r²SCAN+rVV10, a gap as narrow as this crystal's is often half the real one, or less."]}, "run_times": {"this_property": ["r²SCAN+rVV10 finite-difference Γ-point phonons with their ground state (6 atoms, 300 k-points): 65 s on 16 vCPUs (Intel Xeon).", "r²SCAN DFPT permittivity and Born charges with their ground state (6 atoms, 300 k-points, 2,160-point k-mesh for the density and further k-points of its own for the field's response): 4.7 min on 16 vCPUs (Intel Xeon).", "Together these used 93 vCPU-minutes."]}}